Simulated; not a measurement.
{"formula": "SrCaY2Se4", "space_group": "P2/m", "property": "relaxed structure and formation energy", "method": {"name": "r²SCAN+rVV10", "program": "dft"}, "notes": ["A learned potential took the relaxation's first steps, and DFT finished it. No distortion of lower symmetry was looked for, except any that an order of spins or orbitals brings, so the crystal may be unstable against one.", "The hull is built from a list of measured and predicted phases of these elements, in the same method. Most of those were relaxed by a learned potential and then loosely by DFT, which in a few left the potential's cell as it was.", "In our tests the cohesive energies of 22 transition metals missed by 0.4 eV per atom on average, and a compound carries its elements' errors in proportion.", "The states at the Fermi level are averaged over about 0.1 eV.", "A label such as Y1 counts that element's sites, in the structure's order.", "Our list of phases has no other structure of this formula, so none was compared."], "values": {"formation_energy_eV_per_atom": -2.176, "energy_above_hull_meV_per_atom": 28, "cohesive_energy_eV_per_atom": 5.13, "band_gap_eV": 0.0, "states_at_fermi_level_per_eV_per_atom": 0.37, "unenhanced_sommerfeld_coefficient_mJ_per_K2_per_mol_of_atoms": 0.88, "density_g_per_cm3": 5.06, "volume_Å3_per_atom": 25.47, "magnetic_order": "none", "dimensions_of_bonding": 3, "is_polar": false, "nearest_neighbours_Å": {"Y–Se": 2.87, "Ca–Se": 2.96, "Sr–Se": 3.01}, "neighbours": {"Sr": "6 Se at 3.01 Å [SrSe₆ octahedron, angles 87 to 93°]", "Ca": "6 Se (4 at 2.96 and 2 at 2.97 Å) [CaSe₆ octahedron, angles 87 to 93°]", "Y1": "6 Se (4 at 2.92 and 2 at 2.93 Å) [YSe₆ octahedron]", "Y2": "6 Se (4 at 2.87 and 2 at 2.88 Å) [YSe₆ octahedron]", "Se1": "3 Y (1 at 2.88 and 2 at 2.92 Å), 2 Ca at 2.96 Å and 1 Sr at 3.01 Å", "Se2": "3 Y (2 at 2.87 and 1 at 2.93 Å), 1 Ca at 2.97 Å and 2 Sr at 3.01 Å"}, "lowest_mixture_of_other_formulas": [{"formula": "CaY2Se3", "space_group": "P-3m1", "share_of_atoms": 0.75, "formation_energy_eV_per_atom": -2.143, "structure_is_from": "OQMD"}, {"formula": "SrSe", "space_group": "Fm-3m", "share_of_atoms": 0.25, "formation_energy_eV_per_atom": -2.388, "structure_is_from": "the Materials Project"}], "energy_above_that_mixture_meV_per_atom": 28}, "structure": {"cell": {"a": 7.159, "b": 4.131, "c": 7.292, "beta": 109.16}, "sites": [["Sr", "1a", 0, 0, 0], ["Ca", "1e", 0.5, 0.5, 0], ["Y", "1f", 0, 0.5, 0.5], ["Y", "1g", 0.5, 0, 0.5], ["Se", "2m", 0.2528, 0, 0.7413], ["Se", "2n", 0.2601, 0.5, 0.2633]], "relaxed_in": "r²SCAN+rVV10", "before_relaxation": {"source": "a calculated one from the Alexandria database", "space_group": "P2/m", "cell": {"a": 7.211, "b": 4.165, "c": 7.362, "beta": 109.08}, "sites": [["Sr", "1a", 0, 0, 0], ["Ca", "1e", 0.5, 0.5, 0], ["Y", "1f", 0, 0.5, 0.5], ["Y", "1g", 0.5, 0, 0.5], ["Se", "2m", 0.2528, 0, 0.7408], ["Se", "2n", 0.2601, 0.5, 0.2638]]}}, "notes_on_the_results": {"notes": ["Through its 6 Se, Sr shares edges with 2 Sr, 4 Ca and 6 Y, and corners with 6 Y. Through its 6 Se, Ca shares edges with 4 Sr, 2 Ca and 6 Y, and corners with 6 Y. Through its 6 Se, Y1 shares edges with 4 Sr, 2 Ca and 6 Y, and corners with 6 Ca. Through its 6 Se, Y2 shares edges with 2 Sr, 4 Ca and 6 Y, and corners with 6 Sr.", "The formation energy is relative to fcc Sr (ferromagnetic in r²SCAN+rVV10, unlike the real metal; the moments lower that metal by about 8 meV per Sr atom), fcc Ca, hcp Y (ferromagnetic in r²SCAN+rVV10, unlike the real metal; the moments lower that metal by about 40 meV per Y atom) and trigonal Se.", "No lower state came from starting with parallel or opposed spins."], "on_the_method": {"known_error": "On compounds with a large volume per atom in our tests, it missed measured formation enthalpies by 0.06 eV per atom and volumes by 1.7% on average. Its competing phases and elements may have used any of our builds. Put on one zero, their energies agreed within 0.13 meV per atom in nine of ten, but about one magnetic run in fifty ended in another state."}}, "run_times": {"relaxation_and_ground_state": ["The learned potential PET-MAD, first guess at the structure, which DFT may not use (8 atoms): 10 s on 4 vCPUs (Intel Xeon).", "r²SCAN+rVV10 single point, 3 runs (8 atoms): from 12 s (48 k-points, spin-polarised) to 12 s (200 k-points, light settings) on 4 vCPUs (AMD EPYC), summing to 36 s.", "r²SCAN+rVV10 single point, 9 runs: from 7 s (8 atoms, 144 k-points, spin-polarised, light settings) to 16 s (16 atoms, 100 k-points, spin-polarised, light settings) on 16 vCPUs (AMD EPYC), summing to 93 s.", "r²SCAN+rVV10 relaxation (8 atoms, 200 k-points, 5 steps): 8 s on 16 vCPUs (AMD EPYC).", "r²SCAN+rVV10 single point with band energies (8 atoms, 240 k-points, bands at 324 k-points): 12 s on 16 vCPUs (AMD EPYC).", "Together these used 33 vCPU-minutes."]}}